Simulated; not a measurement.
{"formula": "Sr2HfS4", "space_group": "P2_1/m", "property": "phonon spectrum", "method": {"name": "harmonic phonons by finite displacements in r²SCAN+rVV10", "program": "Our DFT code for the forces and phonopy 4.13 for the interpolation, with our own scripts for the force constants and sums", "known_error": "In our tests of r²SCAN, 11 of 136 crystals with a measured structure had an imaginary mode, and in 7 crystals whose lowest mode was at 20i to 73i cm⁻¹, VASP's lay within 9 cm⁻¹ of it."}, "notes": ["The force constants are from frozen waves at 8 distinct wavevectors, on a superlattice that is at least 13 Å across.", "The LO–TO splitting is from Born charges and ε∞ found by perturbation theory in our DFT code with r²SCAN.", "The optical frequencies at Γ are without the shift of the longitudinal modes.", "The zone's boundary is listed only where a wave doubles the cell.", "The dispersion's lines are in the reciprocal axes of the conventional cell, and run from Γ up to the wave that doubles the primitive cell. A point with * is interpolated, which is least sure for the lowest branches, and can make a real mode imaginary. At ζ = 0 the longitudinal modes have their shift for that direction.", "A negative frequency is an imaginary one.", "Wavevectors q are in the reciprocal axes of the conventional cell.", "The values leave out spin–orbit coupling.", "The remaining notes are on the crystal's structure and ground state.", "The gap in r²SCAN+rVV10 is typically 20 to 30% too narrow, by our tests."], "caution": "Some of these results are doubtful; see the notes after them.", "structure": {"cell": {"a": 6.989, "b": 6.869, "c": 8.274, "beta": 108.07}, "sites": [["Sr", "2e", 0.2079, 0.25, 0.0518], ["Sr", "2e", 0.2556, 0.25, 0.5614], ["Hf", "2e", 0.7543, 0.25, 0.1937], ["S", "2e", 0.5559, 0.25, 0.3778], ["S", "2e", 0.5635, 0.25, 0.9038], ["S", "4f", 0.0064, 0.0065, 0.7436]], "relaxed_in": "r²SCAN+rVV10", "starting_structure": "a calculated one from the Alexandria database"}, "values": {"has_imaginary_modes": true, "most_imaginary_frequency_cm-1": -61, "most_imaginary_at": "Γ", "highest_frequency_cm-1": 429, "optical_frequencies_at_gamma_cm-1": [-61, 8, 35, 52, 61, 79, 80, 91, 92, 100, 104, 108, 112, 120, 125, 128, 141, 142, 144, 148, 148, 152, 164, 168, 171, 176, 187, 187, 211, 235, 245, 360, 363, 386, 387, 393, 394, 408, 411], "highest_longitudinal_frequency_at_gamma_cm-1": 429, "frequencies_at_zone_boundary_cm-1": {"q = (1/2, 0, 0)": [-56, -36, 12, 40, 51, 58, 59, 74, 79, 80, 88, 99, 101, 105, 105, 111, 112, 116, 119, 128, 136, 147, 147, 150, 158, 166, 173, 178, 184, 185, 197, 210, 235, 255, 360, 363, 386, 388, 400, 406, 411, 422], "q = (1/2, 0, 1/2)": [-56, -18, 17, 22, 36, 48, 51, 57, 77, 89, 93, 96, 101, 105, 110, 117, 120, 120, 124, 133, 135, 145, 145, 157, 158, 159, 171, 179, 180, 184, 206, 209, 238, 245, 361, 361, 390, 391, 397, 409, 409, 415], "q = (0, 0, 1/2)": [-51, -25, 32, 39, 45, 49, 50, 68, 72, 82, 93, 94, 101, 102, 105, 115, 121, 127, 133, 134, 142, 145, 147, 149, 156, 158, 171, 176, 178, 178, 206, 212, 240, 243, 361, 361, 389, 390, 394, 408, 409, 427], "q = (0, 1/2, 0)": [14, 14, 38, 38, 58, 58, 62, 62, 80, 80, 91, 91, 99, 99, 116, 116, 126, 126, 129, 129, 141, 141, 147, 147, 165, 165, 178, 178, 195, 195, 205, 205, 226, 226, 374, 374, 389, 389, 393, 393, 405, 405], "q = (1/2, 1/2, 1/2)": [32, 32, 56, 56, 61, 61, 69, 69, 80, 80, 82, 82, 102, 102, 107, 107, 120, 120, 125, 125, 133, 133, 154, 154, 176, 176, 185, 185, 190, 190, 201, 201, 223, 223, 377, 377, 387, 387, 398, 398, 405, 405], "q = (0, 1/2, 1/2)": [36, 36, 40, 40, 59, 59, 65, 65, 87, 87, 94, 94, 98, 98, 113, 113, 114, 114, 134, 134, 140, 140, 147, 147, 172, 172, 180, 180, 191, 191, 204, 204, 223, 223, 373, 373, 383, 383, 404, 404, 405, 405], "q = (1/2, 1/2, 0)": [49, 49, 51, 51, 64, 64, 73, 73, 78, 78, 83, 83, 99, 99, 102, 102, 111, 111, 128, 128, 134, 134, 158, 158, 170, 170, 183, 183, 192, 192, 207, 207, 223, 223, 380, 380, 386, 386, 390, 390, 410, 410]}, "dispersion_cm-1": {"(ζ, 0, 0)": {"ζ = 0": [-61, 0, 0, 0, 8, 35, 52, 61, 79, 80, 91, 92, 102, 104, 108, 112, 120, 125, 129, 142, 144, 144, 148, 148, 157, 164, 168, 177, 184, 187, 198, 211, 235, 260, 360, 363, 386, 388, 393, 405, 408, 428], "ζ = 1/4*": [-59, -25, 19, 34, 36, 49, 52, 67, 71, 81, 88, 99, 102, 103, 109, 109, 117, 123, 124, 131, 138, 145, 149, 152, 160, 162, 171, 177, 183, 186, 198, 211, 235, 258, 360, 363, 386, 388, 397, 405, 409, 426], "ζ = 1/2": [-56, -36, 12, 40, 51, 58, 59, 74, 79, 80, 88, 99, 101, 105, 105, 111, 112, 116, 119, 128, 136, 147, 147, 150, 158, 166, 173, 178, 184, 185, 197, 210, 235, 255, 360, 363, 386, 388, 400, 406, 411, 422]}, "(0, ζ, 0)": {"ζ = 0": [0, 0, 0, 8, 30, 52, 54, 61, 79, 80, 91, 92, 100, 104, 109, 112, 120, 125, 128, 141, 142, 144, 148, 151, 152, 164, 171, 177, 187, 187, 194, 211, 235, 245, 363, 383, 386, 387, 393, 394, 408, 411], "ζ = 1/4*": [-17, 23, 29, 36, 38, 53, 62, 78, 78, 80, 83, 94, 96, 104, 104, 114, 119, 127, 128, 138, 141, 146, 146, 152, 158, 165, 174, 177, 186, 193, 199, 208, 230, 239, 366, 382, 387, 388, 391, 394, 406, 408], "ζ = 7/24*": [-17, 26, 31, 38, 40, 52, 64, 75, 78, 81, 88, 92, 97, 103, 103, 114, 118, 128, 128, 137, 141, 145, 146, 151, 159, 166, 175, 177, 187, 195, 200, 207, 229, 237, 367, 381, 387, 388, 391, 394, 406, 407], "ζ = 1/2": [14, 14, 38, 38, 58, 58, 62, 62, 80, 80, 91, 91, 99, 99, 116, 116, 126, 126, 129, 129, 141, 141, 147, 147, 165, 165, 178, 178, 195, 195, 205, 205, 226, 226, 374, 374, 389, 389, 393, 393, 405, 405]}, "(0, 0, ζ)": {"ζ = 0": [-61, 0, 0, 0, 8, 35, 52, 61, 79, 80, 91, 92, 100, 104, 108, 112, 124, 125, 128, 141, 142, 144, 148, 148, 164, 167, 168, 171, 177, 187, 205, 211, 235, 249, 360, 363, 386, 392, 393, 407, 408, 428], "ζ = 1/4*": [-57, -13, 21, 27, 35, 45, 50, 62, 75, 81, 92, 95, 97, 101, 109, 117, 121, 125, 128, 140, 144, 144, 146, 151, 158, 161, 170, 171, 177, 184, 205, 212, 237, 247, 361, 362, 387, 391, 393, 408, 408, 428], "ζ = 1/2": [-51, -25, 32, 39, 45, 49, 50, 68, 72, 82, 93, 94, 101, 102, 105, 115, 121, 127, 133, 134, 142, 145, 147, 149, 156, 158, 171, 176, 178, 178, 206, 212, 240, 243, 361, 361, 389, 390, 394, 408, 409, 427]}}, "density_of_states": {"bin_width_cm-1": 25, "percent_of_modes": [2, 7, 10, 10, 13, 10, 9, 10, 4, 4, 0, 0, 0, 0, 4, 9, 6, 0], "percent_imaginary": 1.6}, "mean_frequency_cm-1": null, "zero_point_energy_meV_per_atom": null, "vibrational_entropy_J_per_K_mol_atoms": null, "isochoric_heat_capacity_J_per_K_mol_atoms": null}, "ground_state": {"method": "r²SCAN+rVV10", "program": "our DFT code", "energy_above_hull_meV_per_atom": 142, "magnetic_order": "none"}, "notes_on_the_results": {"notes": ["There are imaginary modes at 4 of the 8 wavevectors that were calculated. The lowest calculated mode is 61i cm⁻¹ at Γ. It has 80% of its kinetic energy on S and 20% on Sr, and moves the atoms mostly along b. S moves furthest. So the crystal would distort at 0 K, unless zero-point motion prevents it. Heat can make such a structure stable, which harmonic phonons can't show.", "The sums over the modes don't count as values, since they need every mode to be real. With every imaginary mode, which is 1.6% of all, taken as a real one of the same size, the sums over the zone give a mean frequency of 173 cm⁻¹, a zero-point energy of 32.2 meV per atom, and at 298 K an entropy of 36.8 and a heat capacity of 23.1 J/(K·mol of atoms). The lowest gap in the spectrum runs from 213 to 222 cm⁻¹.", "The remaining notes are on the crystal's structure and ground state.", "Another structure of this formula, one from Alexandria in space group Pbam, lies 112 meV per atom below the crystal."]}, "run_times": {"this_property": ["Our DFT code, r²SCAN+rVV10 single point (14 atoms, 48 k-points): 33 s on 4 vCPUs (Intel Xeon).", "Our DFT code, r²SCAN+rVV10 single point, 109 runs: from 11 s (14 atoms, 48 k-points) to 49 s (28 atoms, 24 k-points) on 16 vCPUs (Intel Xeon), summing to 47 min.", "Our DFT code, r²SCAN DFPT permittivity and Born charges with their ground state (14 atoms, 40 k-points, further k-points of its own for the field's response): 39 s on 16 vCPUs (Intel Xeon).", "phonopy, phonon spectrum and thermal properties from given force constants (14 atoms): 4 s on 4 vCPUs (AMD EPYC).", "phonopy, phonon density of states from given force constants (14 atoms): 2 s on 4 vCPUs (AMD EPYC).", "phonopy, phonon dispersion from given force constants (14 atoms): 2 s on 4 vCPUs (AMD EPYC).", "Together these used 13 vCPU-hours."]}}